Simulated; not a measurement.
{"formula": "PbGdF5", "space_group": "C2/c", "property": "electric field gradients and quadrupole couplings", "method": {"name": "r²SCAN", "program": "dft", "known_error": "In our tests on 74 crystals, none a known magnet or with a U, 83 quadrupole couplings lay typically 10% from the measured ones, but small ones can be far off, and in four salts with nearly degenerate d orbitals Fe's Mössbauer splittings were mostly 1.6 to 3 times too large."}, "notes": ["The gradients are for atoms at rest. Vzz is the tensor's principal value of largest size. A coupling is the size of eQVzz/h, for the isotope's tabulated quadrupole moment Q (Stone, IAEA, INDC(NDS)-0833, 2021). A site's number counts its element's sites in the structure's order.", "Spin–orbit coupling is left out, which can move the gradients at and beside Pb and Gd. In our tests it moved some heavy elements' by next to nothing, and Bi's in Bi₂Se₃ by over half.", "The gradient at Gd is less sure than the known error says: in our tests on three metals, Gd's was 0.4 to 1.6 times the measured one.", "We haven't compared a gradient at Pb with measurement, so the known error doesn't cover it.", "The gradients are those of the magnetic state, whose order, uneven filling of the orbitals or slight distortion can give a site a gradient or an asymmetry that the structure's symmetry forbids. Where it makes a site's atoms differ, the largest is given. An NQR line leaves out the hyperfine field of that order, which would split it.", "The remaining notes are on the crystal's structure and ground state.", "Without spin–orbit coupling, the gap in r²SCAN of a halide of Tl or Pb is typically about 10% too narrow.", "With spin–orbit coupling a gap in r²SCAN is usually too narrow, so it needn't be nearer the real one than the gap without.", "r²SCAN can choose the wrong magnetic order, or give one to a crystal that really has none."], "caution": "The crystal's structure or ground state is in some doubt; see the notes after the results.", "structure": {"cell": {"a": 4.341, "b": 15.986, "c": 5.815, "beta": 93.09}, "sites": [["Pb", "4e", 0, 0.1786, 0.25], ["Gd", "4e", 0, 0.4243, 0.25], ["F", "4e", 0, 0.8754, 0.25], ["F", "8f", 0.0074, 0.3088, 0.0021], ["F", "8f", 0.2335, 0.4614, 0.601]], "relaxed_in": "r²SCAN", "starting_structure": "a calculated one, made by putting other elements into a structure from the Materials Project or the Crystallography Open Database and relaxing it with the learned potential PET-OMat"}, "values": {"sites": {"Pb": {"Vzz_1e21_V_per_m2": 7.53, "asymmetry": 0.05}, "Gd": {"Vzz_1e21_V_per_m2": 11.2, "asymmetry": 0.0, "Vzz_axis": "at 54° to its shortest bond (to F)", "isotope": "155Gd", "quadrupole_coupling_size_MHz": 345, "highest_NQR_line_MHz": 173}, "F1": {"Vzz_1e21_V_per_m2": 3.12, "asymmetry": 0.8}, "F2": {"Vzz_1e21_V_per_m2": 1.2, "asymmetry": 0.55}, "F3": {"Vzz_1e21_V_per_m2": -3.4, "asymmetry": 0.4}}}, "ground_state": {"method": "r²SCAN", "program": "dft", "energy_above_hull_meV_per_atom": 10, "magnetic_order": "ferromagnetic", "kind_of_order_is_decided_in_this_method": false}, "notes_on_the_results": {"notes": ["The remaining notes are on the crystal's structure and ground state.", "The magnetic order is undecided, since the lowest states are too close to rank with confidence.", "The gap depends on the order: in r²SCAN and on the same k-points, another state, with opposed spins and no net moment, has a gap that is 0.06 eV wider."]}, "run_times": {"this_property": ["r²SCAN single point with electric field gradients (14 atoms, 216 k-points, spin-polarised): 20 s on 16 vCPUs (AMD EPYC)."]}}